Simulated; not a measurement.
{"formula": "AuScSe2", "space_group": "R-3m", "property": "effective masses", "method": {"name": "r²SCAN+rVV10 without spin–orbit coupling or phonons, as the bare bands' conductivity masses, averaged over each edge's carriers at 300 K", "program": "The DFT code and BoltzTraP2 26.3.1", "known_error": "In our tests against HSE06 with spin–orbit coupling, r²SCAN's mean masses were 8% off for the electrons of 12 semiconductors and 13% off for the holes of nine, which were mostly too light."}, "notes": ["A carrier's mass is the harmonic mean over directions.", "The distance to the next band is the least at one k-point, among the states within 0.1 eV of the edge.", "Spin–orbit coupling on its heavy atoms can change the masses markedly.", "Spin–orbit coupling splits a degenerate valence top, and can make the holes' density-of-states mass lighter.", "Coordinates of k are in the reciprocal axes of the conventional cell.", "The remaining notes are on the crystal's structure and ground state.", "With spin–orbit coupling a gap in r²SCAN+rVV10 is usually too narrow, so it needn't be nearer the real one than the gap without."], "caution": "The crystal's structure or ground state is in some doubt; see the notes after the results.", "values": {"electron_mass_mₑ": 0.33, "electron_masses_by_direction_mₑ": {"in the ab plane": 1.7, "along c": 0.13}, "electron_density_of_states_mass_mₑ": 0.71, "effective_density_of_conduction_states_at_300_K_per_cm3": 1.5e+19, "conduction_bottom_at": "Γ", "distance_to_the_next_conduction_band_eV": 0.87, "hole_mass_mₑ": 0.42, "hole_masses_by_direction_mₑ": {"in the ab plane": 0.41, "along c": 0.44}, "hole_density_of_states_mass_mₑ": 0.65, "effective_density_of_valence_states_at_300_K_per_cm3": 1.3e+19, "valence_top_at": "zone-boundary point k = (0, 0, 1.5)", "distance_to_the_next_valence_band_eV": 0.0}, "structure": {"cell": {"a": 3.918, "c": 23.101}, "sites": [["Au", "3a", 0, 0, 0], ["Sc", "3b", 0, 0, 0.5], ["Se", "6c", 0, 0, 0.1038]], "relaxed_in": "r²SCAN+rVV10", "starting_structure": "a calculated one from the Alexandria database"}, "ground_state": {"method": "r²SCAN+rVV10", "program": "dft", "energy_above_hull_meV_per_atom": 106, "magnetic_order": "none"}, "notes_on_the_results": {"notes": ["Two bands meet at the valence top, to within 5 meV.", "The remaining notes are on the crystal's structure and ground state.", "At its size, the gap in r²SCAN+rVV10 is typically 20 to 40% too narrow, by our tests, and can be under half the real one."]}, "run_times": {"this_property": ["r²SCAN+rVV10 single point with band energies, 6 runs (4 atoms, 256 k-points): from 7 s (bands at 320 k-points) to 11 s (bands at 253 k-points) on 4 vCPUs (AMD EPYC), summing to 54 s.", "BoltzTraP2, band interpolation and Boltzmann transport (4 atoms, 3 bands, 739 irreducible k-points): 44 s on 4 vCPUs (AMD EPYC).", "Together these used 6.5 vCPU-minutes."]}}